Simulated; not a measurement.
{"formula": "Sr2UO4", "space_group": "Pbam", "property": "relaxed structure and formation energy", "method": {"name": "r²SCAN+U (U = 1 eV on uranium)", "program": "dft", "known_error": "On oxides and halides of Ce and uranium in our tests, it missed measured formation enthalpies by 0.04 eV per atom on average."}, "notes": ["A learned potential took the relaxation's first steps, and DFT finished it. No distortion of lower symmetry was looked for, except any that an order of spins or orbitals brings, so the crystal may be unstable against one.", "The values with spin–orbit coupling rest on a further run, with no atom moved and the spins started along c. All the others leave it out.", "The hull is built from a list of measured and predicted phases of these elements, in the same method. Most of those were relaxed by a learned potential and then loosely by DFT, which in a few left the potential's cell as it was.", "The energies of the metals with a U, and of O₂, F₂ and Cl₂, each have a shift that is fitted to measured formation enthalpies.", "A label such as O1 counts that element's sites, in the structure's order.", "The moments on uranium are the spins alone, without the orbital moment, which opposes the spin and is usually as large or larger. The real moments on uranium, and their order, may be quite different, or they may vanish.", "Uranium has no stable isotope, so this crystal is radioactive.", "Its gap is called direct or indirect in the zone of the magnetic cell, which is twice as large as the crystal's primitive cell and folds its bands.", "The formation energy isn't corrected for spin–orbit coupling.", "In our tests on UO₂, CeO₂ and CeF₃, the gap in r²SCAN+U was about 1 to 3 eV too narrow (against the measured gaps in Chen and Kaltsoyannis, J. Phys. Chem. C 126, 11426, 2022; Lukens et al., Chemical Science, 2023; and Itoh et al., Journal of Luminescence, 2009).", "With spin–orbit coupling a gap in r²SCAN+U is usually too narrow, so it needn't be nearer the real one than the gap without.", "r²SCAN+U can choose the wrong magnetic order, or give one to a crystal that really has none."], "caution": "Some of these results are doubtful; see the notes after them.", "values": {"formation_energy_eV_per_atom": -3.373, "energy_above_hull_meV_per_atom": 0, "band_gap_eV": 1.33, "gap_is_direct": true, "least_direct_gap_eV": 1.33, "density_g_per_cm3": 6.88, "volume_Å3_per_atom": 16.45, "magnetic_order": "antiferromagnetic", "kind_of_order_is_decided_in_this_method": true, "net_moment_μB_per_formula_unit": 0.0, "band_gap_with_spin_orbit_eV": 1.18, "dimensions_of_bonding": 3, "is_polar": false, "nearest_neighbours_Å": {"U–O": 2.18, "Sr–O": 2.48}, "neighbours": {"Sr": "7 O (6 at 2.48 to 2.64 and 1 at 3.03 Å)", "U": "6 O (2 at 2.18 and 4 at 2.34 Å) [UO₆ octahedron, angles 78 to 102°]", "O1": "2 U at 2.34 Å and 3 Sr (1 at 2.48, 1 at 2.64 and 1 at 3.03 Å)", "O2": "1 U at 2.18 Å and 4 Sr (2 at 2.56 and 2 at 2.58 Å)"}, "shortest_distances_of_other_pairs_Å": {"Sr–Sr": 3.4, "U–U": 3.64, "Sr–U": 3.73}, "lowest_mixture_of_other_formulas": [{"formula": "SrUO3", "space_group": "Pnma", "share_of_atoms": 0.714, "formation_energy_eV_per_atom": -3.442, "structure_is_from": "Alexandria"}, {"formula": "SrO", "space_group": "Fm-3m", "share_of_atoms": 0.286, "formation_energy_eV_per_atom": -3.05, "structure_is_from": "the Materials Project"}], "energy_above_that_mixture_meV_per_atom": -43}, "structure": {"cell": {"a": 6.128, "b": 10.337, "c": 3.636}, "sites": [["Sr", "4g", 0.0633, 0.3212, 0], ["U", "2b", 0, 0, 0.5], ["O", "4g", 0.2274, 0.0449, 0], ["O", "4h", 0.1428, 0.8067, 0.5]], "relaxed_in": "r²SCAN+U (U = 1 eV on uranium)", "before_relaxation": {"source": "a calculated one from the Alexandria database", "space_group": "Pbam", "cell": {"a": 6.179, "b": 10.42, "c": 3.609}, "sites": [["Sr", "4g", 0.0635, 0.3221, 0], ["U", "2b", 0, 0, 0.5], ["O", "4g", 0.2215, 0.0479, 0], ["O", "4h", 0.139, 0.809, 0.5]]}}, "notes_on_the_results": {"notes": ["Through its 7 O, Sr shares faces with 2 Sr, edges with 3 Sr and 4 U, and corners with 6 Sr and 2 U. Through its 6 O, U shares edges with 8 Sr and 2 U, and corners with 4 Sr.", "The formation energy is relative to fcc Sr (ferromagnetic in r²SCAN, unlike the real metal; the moments lower that metal by about 8 meV per Sr atom), uranium's fitted energy and O₂'s fitted energy.", "Learned potentials relaxed some other structures of this formula and put them higher, and DFT didn't calculate them. The nearest is in space group I4/mmm, and is estimated to lie about 195 meV per atom higher.", "The relaxed crystal is itself among the listed phases, one from Alexandria.", "Occupations of the f shells' natural orbitals, out of 1 for each spin, with U = 1 eV on uranium: U, majority 0.98 × 2, 0.19, 0.12, 0.09, 0.06, 0.04 and minority 0.13, 0.10, 0.08, 0.05, 0.04, 0.03, 0.00. These 5f orbitals are found without spin–orbit coupling, which would mix them, so the real states are combinations of them.", "The electrons with a U may settle in several states, and this is the lowest that a search found in this cell."]}, "run_times": {"relaxation_and_ground_state": ["The learned potential PET-OMat, first guess at the structure, which DFT may not use (14 atoms): 8 s on 4 vCPUs (AMD EPYC).", "r²SCAN+U single point, 15 runs: from 20 s (14 atoms, 48 k-points, light settings) to 1.7 min (28 atoms, 12 k-points, spin-polarised, light settings) on 4 vCPUs, summing to 15 min.", "r²SCAN+U single point, 5 runs (spin-polarised): from 21 s (14 atoms, 162 k-points) to 2.0 min (28 atoms, 80 k-points) on 16 vCPUs, summing to 5.0 min.", "r²SCAN+U search for the lowest filling of the orbitals, 2 runs (spin-polarised, light settings): 26 s (14 atoms, 18 k-points) and 59 s (28 atoms, 6 k-points) on 4 vCPUs (Intel Xeon).", "r²SCAN+U relaxation (14 atoms, 96 k-points, spin-polarised, 7 steps): 57 s on 16 vCPUs (AMD EPYC).", "r²SCAN+U single point with band energies, 3 runs (28 atoms, spin-polarised): from 33 s (12 k-points, bands at 12 k-points) to 3.0 min (80 k-points, bands at 15 k-points) on 16 vCPUs, summing to 5.1 min.", "r²SCAN+U+SOC single point with band energies, 2 runs (28 atoms, 12 k-points): 4.6 min (bands at 12 k-points) and 14 min (with a search for the band edges over many further k-points) on 16 vCPUs (AMD EPYC).", "Together these used 8.9 vCPU-hours."]}}